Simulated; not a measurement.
{"formula": "Ca2CoZrO6", "space_group": "P2_1/c", "property": "orbital make-up of the electronic states", "method": {"name": "r²SCAN+U (U = 2.3 eV on Co), with Löwdin's projections of the states", "program": "our DFT code", "known_error": "In our tests on eleven compounds of Cr to Ni, VASP's U, which acts on other orbitals than our DFT code's, gave the d states 1 to 9 points more of the valence edge, in one made the lowest empty state another band's, and moved the d states' centre up by up to 0.4 eV and the anion's p down by up to 0.6 in the five where those were compared, while another choice of orbitals often changes a share by 10 to 60% of itself."}, "notes": ["Our DFT code projects the states on free atoms' orbitals, made orthogonal by Löwdin's method, and our own script averages over energy, so counts and shares are approximate.", "A shell's centre is the mean energy of the middle 80% of its filled states, over all its element's atoms, and its marks are the means around their 10% and 90% points. Its count includes its share of the bonds, so a formally empty shell has one too.", "What a shell has below the lowest energy that is counted, as in the 2s bands of N, O and F, is left out, so its count can be short.", "Energies are from the valence-band top, and states are counted down to −12 eV. A shell may have gaps between its marks, so its centre is a mean and needn't be a level. Weight in a distant band can pull a mark far out, and the centre too.", "The U lowers the filled states of the shell that it acts on and raises the empty ones, so these figures depend on its size.", "The shares of the highest filled and the lowest empty state are means over any states that are degenerate with them. Those within 0.3 eV can differ, since a flatter band nearby can outweigh that state.", "The rest of the states lies in shells that aren't named, such as most elements' outer s, or in no orbital, as between the atoms. Most metals' empty p shells aren't projected on, so their neighbours' counts and shares take in part of that weight.", "The empty d shell of Ca is projected on for the shares, and not for the counts.", "The d shell of Ca is wide enough to take in part of the neighbours' states, so its weight in the filled states can be too high.", "The remaining notes are on the crystal's structure and ground state.", "In our tests on oxides, the gap in r²SCAN with a U missed measured ones by 0.5 eV on average, and was about as often too wide as too narrow.", "r²SCAN+U can choose the wrong magnetic order, or give one to a crystal that really has none."], "caution": "The crystal's structure or ground state is in some doubt; see the notes after the results.", "structure": {"cell": {"a": 5.41, "b": 5.489, "c": 9.36, "beta": 124.81}, "sites": [["Ca", "4e", 0.2377, 0.0439, 0.7483], ["Co", "2a", 0, 0, 0], ["Zr", "2d", 0.5, 0, 0.5], ["O", "4e", 0.1525, 0.2208, 0.4578], ["O", "4e", 0.2355, 0.6984, 0.4574], ["O", "4e", 0.3186, 0.0214, 0.2374]], "relaxed_in": "r²SCAN+U (U = 2.3 eV on Co)", "starting_structure": "a guess, made by putting other elements into a known structure and scaling its cell"}, "values": {"filled_shells": {"Co 3d": {"electrons_per_atom": 6.9, "centre_eV": -3.48, "lower_mark_eV": -5.2, "upper_mark_eV": -0.5}, "Zr 4d": {"electrons_per_atom": 1.9, "centre_eV": -3.01, "lower_mark_eV": -4.8, "upper_mark_eV": -1.3}, "O 2p": {"electrons_per_atom": 5.1, "centre_eV": -2.02, "lower_mark_eV": -4.4, "upper_mark_eV": -0.4}}, "shares_within_0.3_eV_of_the_valence_band_top_percent": {"O 2p": 78, "Co 3d": 18, "Ca 3d": 2, "the rest": 2}, "shares_within_0.3_eV_of_the_conduction_band_bottom_percent": {"Co 3d": 60, "O 2p": 25, "Zr 4d": 8, "Ca 3d": 1, "the rest": 5}, "shares_of_the_highest_filled_state_percent": {"O 2p": 65, "Co 3d": 32, "Ca 3d": 2, "the rest": 1}, "shares_of_the_lowest_empty_state_percent": {"Co 3d": 57, "O 2p": 23, "Zr 4d": 12, "Ca 3d": 1, "the rest": 7}}, "ground_state": {"method": "r²SCAN+U", "program": "our DFT code", "energy_above_hull_meV_per_atom": 65, "magnetic_order": "antiferromagnetic"}, "notes_on_the_results": {"notes": ["The remaining notes are on the crystal's structure and ground state.", "The electrons with a U may settle in several states, and this is the lowest that a search found in this cell."]}, "run_times": {"this_property": ["Our DFT code, r²SCAN+U single point with density of states, 2 runs (20 atoms, 100 k-points, 800-point k-mesh for the density of states, spin-polarised): 2.1 to 2.4 min each on 16 vCPUs (AMD EPYC).", "Of these, the runs added for the analysis of the shells (methods run: r²SCAN+U) used 34 vCPU-minutes.", "Of these, the runs added for the analysis of the band edges (methods run: r²SCAN+U) used 38 vCPU-minutes.", "A calculation may also rest on runs that weren't added for it."]}}